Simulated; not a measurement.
{"formula": "AsO2", "space_group": "Pnma", "property": "point defect", "of": {"defect": "C on O's site", "site": ["O", "4c", 0.4069, 0.25, 0.4434]}, "method": {"name": "r²SCAN+rVV10 supercell at one k-point, searched from several starting structures in PBEsol, corrected for its size, and set against HSE06's band edges", "program": "VASP 6.6.1, with our DFT code for the band edges and the permittivity, and pydefect 0.10.1 for the correction", "known_error": "Twenty-four acceptors' levels were 0.26 eV from measured ones on average, and mostly too deep; formation energies were 0.5 eV off for Schottky and Frenkel pairs, nearly all in halides, and a like calculation of neutral oxygen vacancies was 0.8 eV off."}, "notes": ["Charges from +4 to −2 were calculated, in a supercell of 96 atoms whose images lie 11.1 Å apart. There, at one mean-value k-point, away from Γ, VASP relaxed 28 defect structures with PBEsol, and then, with r²SCAN+rVV10, the best at each charge that the defect held. A relaxation stops, often at its first step in the second functional, once it is predicted to gain under 4 meV more in the first or 8 meV in the second, and that gain is counted. One that runs out of steps may have up to 50 meV left. The size correction (after Kumagai and Oba) uses a static permittivity of 5.6 to 14.2 by axis. Of two sites it is on the one that is lowest at a charge of −2, by 0.68 eV in PBEsol. Its other charges were started only there, and on another site its levels may differ.", "The remaining notes are on the crystal's structure and ground state.", "The gap in r²SCAN+rVV10 is typically 20 to 30% too narrow, by our tests."], "caution": "Some of these results are doubtful; see the notes after them.", "values": {"stable_charges": null, "transition_levels": null, "formation_energy_with_fermi_level_at_valence_band_top_eV": null, "formation_energy_with_fermi_level_in_mid_gap_eV": null}, "structure": {"cell": {"a": 8.458, "b": 5.242, "c": 7.251}, "sites": [["As", "4c", 0.0722, 0.25, 0.1731], ["As", "4c", 0.2665, 0.25, 0.8044], ["O", "4c", 0.2495, 0.25, 0.0555], ["O", "4c", 0.4069, 0.25, 0.4434], ["O", "8d", 0.0846, 0.5045, 0.321]], "relaxed_in": "r²SCAN+rVV10", "starting_structure": "a measured one from the Crystallography Open Database"}, "ground_state": {"method": "r²SCAN+rVV10", "program": "our DFT code", "energy_above_hull_meV_per_atom": 0, "magnetic_order": "none"}, "notes_on_the_results": {"notes": ["The band edges are HSE06's, by our DFT code, 5.5 eV apart. Aligned by the mean electrostatic potential, HSE06's valence-band top lies 0.57 eV below r²SCAN+rVV10's, and its conduction-band bottom 0.52 eV above r²SCAN+rVV10's, whose gap is 4.45 eV with the supercell's settings. Unless it is said below, a deep level stays put while those edges move, so its depth changes by that edge's shift.", "The defect's levels aren't settled, since at a charge of +4 and +2 the whole cell rearranged. Started from the same rearrangement, the perfect supercell gains nothing that matters in PBEsol, so the rearrangement is the defect's own, and reaches too far for this cell.", "The study goes on without counting those runs of the defect, so none of the numbers below is settled. That leaves no calculated state at a charge of +4, though one there may be stable. It may lie far lower, so any formation energy below may be far too high, and any charge beyond those that were calculated is a guess. As the Fermi level rises through the gap, the defect's charge goes from +3 to +2, then 0, then −2. (+3/+2) lies 0.22 eV above the valence-band top and 5.31 eV below the conduction-band bottom. (+2/0) lies 2.55 eV above the valence-band top and 2.98 eV below the conduction-band bottom. It takes more than one electron at once (negative U), and there the charge +1 lies 0.26 eV higher. (0/−2) isn't settled: at a charge of −1, the search for a trapped hole found only one that has at most a quarter of its orbital on any one atom, and whose depth this method can't give. Such a carrier can still be a small polaron that one atom shares with its neighbours. By r²SCAN or r²SCAN+rVV10, with the self-interaction taken out, most that we examined had over two thirds of their orbital on seven atoms. Whatever that state's energy, the charges 0 and −2 cross 3.42 eV above the valence-band top and 2.12 eV below the conduction-band bottom. The charge of 0 may not be stable at all, since the state at a charge of −1 may lie lower.", "At a charge of −2, it has 1 O at 1.21 Å, where O had 1 As at 1.63 Å (of which 1 As is now 3.61 Å away), and lies 3.5 Å off the site, and one O atom has moved 1.8 Å off its site. At a charge of 0, it has 1 O at 1.15 Å, where O had 1 As at 1.63 Å (of which 1 As is now 3.06 Å away), and lies 2.9 Å off the site, and one As atom has moved 1.3 Å off its site. At a charge of +2, it has 1 O at 1.14 Å, where O had 1 As at 1.63 Å (of which 1 As is now 3.02 Å away), and lies 2.8 Å off the site, and one As atom has moved 1.6 Å off its site. At a charge of +3, with one unpaired electron and 88% of the atoms' spin on one As and four O, it has 1 O at 1.14 Å, where O had 1 As at 1.63 Å (of which 1 As is now 3.19 Å away), and lies 2.8 Å off the site, and one As atom has moved 1.6 Å off its site.", "Formation energy, not settled: 5.51 eV with the Fermi level in mid-gap (0.19 eV at the valence-band top and 1.28 eV at the conduction-band bottom), under the conditions of growth that favour the defect most, with chemical potentials, counted from the elements at 0 K, of −1.73 eV for C and −1.21 eV for O, in equilibrium with solid As₂O₃ from the Materials Project and solid CO₂ from the Materials Project.", "At a charge of +1 the defect can capture a hole from the valence-band top, which frees 2.82 eV. Its luminescence isn't settled, since its levels aren't, so these numbers are only for information. The atoms then move, by 6.8 amu^½ Å in mass-weighted distance, and give 1.87 eV to phonons, so the emission peaks at 0.94 eV. Of that relaxation, 0.21 eV is the correction for the cell's size, mostly for the ions' polarisation beyond it. The motion and its forces are only those within the cell. By the forces that set off that motion, the phonons' mean energy is 46 meV, and so the Huang–Rhys factor is 40. That makes the band 0.69 eV wide at half its height in the cold, and 0.82 eV at 300 K. The two states' parabolas cross 0.12 eV up, which is the classical barrier to capture without light. Any error in HSE06's gap passes into these energies. This capture is at the level (+2/+1), 2.82 eV above the valence-band top and 2.72 eV below the conduction-band bottom. That isn't among the levels above, since the state at a charge of +1 misses being stable by 0.26 eV where it comes nearest. In that state, with one unpaired electron and 75% of the atoms' spin on one As and two O, it has 1 O at 1.14 Å, where O had 1 As at 1.63 Å (of which 1 As is now 3.05 Å away), and lies 2.9 Å off the site, and one As atom has moved 1.4 Å off its site.", "At a charge of +4, +2 and −2 at least one starting structure didn't settle, or rearranged the whole cell, and is left out. It didn't settle on every site, so a lower one may have been missed. That near the valence-band top, and at so high a charge, (+3/+2) may not lie in the gap at all, given the error of the correction for the cell's size.", "These further numbers aren't settled. States at a charge of +4 and +2 aren't counted, since the whole cell rearranged. A state at a charge of −1 isn't counted, since a carrier might trap itself more deeply. If they are counted, then by r²SCAN+rVV10's own states, at +4, +3, +2, +1, 0, −1 and −2, (+4/+2) lies 1.99 eV above the valence-band top, (+2/0) lies 2.71 eV below the conduction-band bottom and the metastable (−1/−2) lies 2.32 eV below the conduction-band bottom. The formation energy in mid-gap is then 5.40 eV, under the conditions of growth that favour the defect most. At a charge of −1 the search for a trapped hole found one that is bound by 3.43 eV, but only 21% of it lies on its leading atom. The distortion that traps the hole costs 1.30 eV, so that its light would peak at 0.81 eV.", "At a charge of −2, 0, +2 and +3 it has moved so far that it is really an interstitial beside a vacancy. Only the nearest neighbours are listed, so longer bonds may be left out.", "The remaining notes are on the crystal's structure and ground state.", "Only estimates put some other structures of this formula higher, so one may still be lower. They rest partly on a stored DFT result in ABINIT's r²SCAN, shifted by a fit to the scale of our DFT code's r²SCAN+rVV10, and partly on structures that a learned potential relaxed, and DFT didn't."]}, "run_times": {"this_property": ["Our DFT code, r²SCAN single point, 2 runs (24 atoms): 12 s (36 k-points) and 29 s (120 k-points) on 4 vCPUs (AMD EPYC).", "Our DFT code, r²SCAN single point with band energies, 3 runs (24 atoms, 36 k-points): from 8 s (bands at 27 k-points) to 12 s (bands at 66 k-points) on 16 vCPUs (AMD EPYC), summing to 31 s.", "Our DFT code, r²SCAN single point with band energies (24 atoms, 64 k-points, bands at 4 k-points): 18 s on 4 vCPUs (AMD EPYC).", "Our DFT code, HSE06 single point with band energies (24 atoms, 24 k-points, bands at 4 k-points): 97 s on 16 vCPUs (AMD EPYC).", "Our DFT code, r²SCAN DFPT Γ-point phonons, permittivity and Born charges with their ground state (24 atoms, 36 k-points, further k-points of its own for the field's response): 63 s on 16 vCPUs (AMD EPYC).", "pydefect, finite-size charge corrections, 43 runs: 2 to 4 s each on 4 vCPUs, summing to 1.9 min.", "Its runs, timed or not, include those on the perfect crystal, and any on an element, but not those behind its hull of competing phases."]}}